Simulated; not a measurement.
{"series": "The residual resistivity of MoSi2 (C11b) with O between the sites", "what_changes": "their number", "about": "These values are gathered from the members' own records, and the series may have further members that aren't given here. A pair of members is compared in the methods that have both. The methods disagree on it if two put it in opposite orders, each by more than any stated margin, and it's otherwise too close to tell if one is within that margin. Signs are counted likewise. A percentage is null where the mean size is within the margin. Agreement between methods doesn't show that they're right.", "quantities": [{"quantity": "the residual resistivity, in µΩ·cm", "methods_and_checks": ["The Kubo–Greenwood formula on plane-wave DFT in VASP, with our own extrapolation from an added scattering rate η to none, in three random supercells of about 200 sites, with their atoms at rest after relaxations by a learned potential and then PBEsol. That potential alone chose the place between the sites. The cells' scatter leaves a value unsure by several per cent or more, in all the methods alike, so close members' order is unsure. We didn't calculate whether a crystal would hold so much disorder. We compared about 680 of our results with about 3 defects for each 100 sites, in PBEsol, with the dilute limit by another method and program, which they needn't match exactly. In hosts with ample carriers, about 530 defects with no spin gave a median of 0.99 times that limit, with four fifths between 0.78 and 1.22 times, and all between 0.3 and 2.5. Another 70 weak scatterers, whose limit is under 5 µΩ·cm, gave 0.8 to 2.3 times, and 34 that were run with spin 0.2 to 1.9. In semimetals and other hosts with few carriers, 46 gave 0.1 to 3.3 times. That leaves out the cases that we call unresolved and ten whose guests lay in another place, and no larger amount was compared. The functionals share these errors, so their spread is no bound on them. This method narrowly passed its lab check on crystals. r²SCAN (or PBEsol, for three with moments) was off by a factor of 1.32 on average, where our limit for passing is 1.35, against the measured residual resistivities of 21 crystals with 2 to 26% of vacancies or solutes. It gave 0.6 to 1.3 times the measured value, but 3.5 times for one nitride whose perfect crystal is unstable. It put in the right order all ten pairs that differ only in amount, and whose measured values differ by over 20%. None had interstitials or exchanged atoms, and none was of NiAl, TiN, Ru, Mo, Rh or Ir."], "members": [{"member": "3.2 for each 100 of all its sites", "note": "In r²SCAN and PBEsol the cells differ so much that the value is over 15% unsure. In r²SCAN, PBEsol and LDA a higher range of η moves the value by over 20%. In r²SCAN, PBEsol and LDA the cells have so few levels near the Fermi level that the extrapolation is doubtful. The perfect crystal has few or slow carriers, which so few k-points sample poorly, so with few or weak defects the value may be off severalfold.", "r²SCAN": 163.0, "PBEsol": 169.0, "LDA": 166.0}, {"member": "5.8 for each 100 of all its sites", "note": "In r²SCAN the cells differ so much that the value is over 15% unsure. In r²SCAN, PBEsol and LDA a higher range of η moves the value by over 20%. In r²SCAN, PBEsol and LDA the cells have so few levels near the Fermi level that the extrapolation is doubtful. Above about 300 µΩ·cm, localisation and the functionals' too small gaps matter, so the true value may be far higher. The perfect crystal has few or slow carriers, which so few k-points sample poorly, so with few or weak defects the value may be off severalfold.", "r²SCAN": 517.0, "PBEsol": 431.0, "LDA": 425.0}, {"member": "12.2 for each 100 of all its sites", "note": "In r²SCAN the cells have so few levels near the Fermi level that the extrapolation is doubtful. Above about 300 µΩ·cm, localisation and the functionals' too small gaps matter, so the true value may be far higher. It may even be an insulator, for which this method gives a finite value too. The perfect crystal has few or slow carriers, which so few k-points sample poorly, so with few or weak defects the value may be off severalfold. A cell changed its shape by 4%, which a film's surroundings might not allow. A relaxation stopped early, with forces of up to 0.11 eV/Å and pressures of up to 0.0 GPa.", "r²SCAN": 1090.0, "PBEsol": 883.0, "LDA": 873.0}], "agreement": {"margin": 2.0, "all methods": {"on_each_member's_sign": {"agree": 3, "disagree": 0}, "on_each_pair's_order": {"agree": 3, "disagree": 0}}, "PBEsol against r²SCAN": {"on_each_member's_sign": {"agree": 3, "disagree": 0}, "on_each_pair's_order": {"agree": 3, "disagree": 0}, "mean_difference": -95.7, "mean_absolute_difference_as_percent_of_the_mean_size": 16.9, "mean_absolute_difference_in_changes_between_members_as_percent_of_their_mean_size": 23.0}, "LDA against r²SCAN": {"on_each_member's_sign": {"agree": 3, "disagree": 0}, "on_each_pair's_order": {"agree": 3, "disagree": 0}, "mean_difference": -102.0, "mean_absolute_difference_as_percent_of_the_mean_size": 17.6, "mean_absolute_difference_in_changes_between_members_as_percent_of_their_mean_size": 23.7}}}]}